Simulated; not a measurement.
{"formula": "Ca2MgN2", "space_group": "P2_1/c", "property": "refractive index and optical absorption", "method": {"name": "r²SCAN by independent particles, moved to HSE06's gap, without excitons, local fields, phonons or spin–orbit coupling", "program": "dft", "known_error": "In our tests on 54 crystals with direct gaps over 1.2 eV, it missed the refractive index measured below the gap by 3% on average, while Abbe numbers were about a quarter too high, and absorption near the edge was often only half the measured."}, "notes": ["The onsets share the error of HSE06's gap. In our tests on 150 semiconductors to which it gave 1 to 4 eV, HSE06 missed the measured gap by 0.3 eV on average, and was up to about 1 eV too narrow in ionic ones.", "The remaining notes are on the crystal's structure and ground state.", "The gap in r²SCAN is typically 20 to 30% too narrow, by our tests."], "values": {"refractive_index_at_long_wavelengths": 2.28, "electronic_permittivity": 5.19, "refractive_index_at_589_nm": 2.44, "refractive_index_at_589_nm_by_polarisation": {"at 27° from c": 2.36, "along b": 2.39, "at 20° from a": 2.56}, "birefringence_at_long_wavelengths": 0.138, "birefringence_at_589_nm": 0.195, "abbe_number": null, "onset_of_direct_absorption_at_1_per_μm_eV": 2.7, "onset_above_band_gap_eV": 0.27, "onset_of_direct_absorption_at_10_per_μm_eV": 3.5, "direct_absorption_at_589_nm_per_μm": 0, "efficiency_of_an_ideal_solar_cell_0.5_μm_thick_by_direct_absorption_percent": 10.1}, "structure": {"cell": {"a": 6.273, "b": 8.143, "c": 6.187, "beta": 97.3}, "sites": [["Ca", "4e", 0.0682, 0.1326, 0.1973], ["Ca", "4e", 0.3343, 0.6326, 0.9464], ["Mg", "4e", 0.3732, 0.1132, 0.8865], ["N", "4e", 0.2715, 0.5938, 0.558], ["N", "4e", 0.2793, 0.1577, 0.5504]], "relaxed_in": "r²SCAN", "starting_structure": "a calculated one from the Materials Project"}, "ground_state": {"method": "r²SCAN", "program": "dft", "energy_above_hull_meV_per_atom": 61, "magnetic_order": "none"}, "notes_on_the_results": {"notes": ["Every transition is moved up by 0.49 eV, which makes the least direct gap 2.42 eV, as in HSE06. That is also its band gap.", "The transition across r²SCAN's least direct gap, at Γ, is allowed: its Kane energy 2|p|²/m is 1.00 eV, as a mean over polarisations.", "Some polarisation reaches 1 per μm at 2.46 eV, and at 2.84 eV all of them do, a spread of 0.38 eV. The first polarisation lies at 37° from a and the last along b, 90° apart.", "Up to 9 eV, the mean ε₂, smoothed, has a peak of 9.5 at 5.0 eV.", "The mean index rises by 0.1661 from 656 to 486 nm, for an Abbe number of 8.7, which doesn't count, since the crystal absorbs at or near those wavelengths.", "Sunlight (AM1.5G) offers 7.2 mA/cm² above the band gap of 2.42 eV, of which a film 500 nm thick on a mirror, with no reflection at its front, absorbs 5.2. With only the radiative loss of a perfect absorber with that gap, a film's efficiency would be 10.1%."]}, "run_times": {"this_property": ["HSE06 single point with band energies (20 atoms, 45 k-points, bands at 8 k-points): 56 s on 16 vCPUs (AMD EPYC).", "r²SCAN single point with independent-particle optics, 2 runs (20 atoms, 60 k-points): 33 s (1 k-point for the optics, 70 empty bands) and 8.0 min (105 empty bands) on 4 vCPUs (AMD EPYC).", "Together these used 49 vCPU-minutes."]}}